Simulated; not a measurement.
{"step": "acac* → CH3C(O)CHC(CH2)O* + H*", "abbreviations": {"acac": "acetylacetonate, C5H7O2"}, "face": "PtSi(011)", "about": "Part of a network of reactions for the thermal atomic layer deposition of PtSi on itself. The slab was cut from the crystal at rev-vdW-DF2's lattice (a = 5.657, b = 3.626, c = 5.967 Å), and is 8.2 Å thick, with its lowest 50% of atoms held and Si outermost. In rev-vdW-DF2 it had the lowest surface energy of 37 endings of 9 low-index faces that aren't polar, each in its smallest cell, at chemical potentials midway between those of the film's equilibria with its two neighbouring solids. In rev-vdW-DF2's tests of this slab with Cl, CO and an adatom, a finer k-mesh than the energies' moved an energy of adsorption by up to 0.02 eV (1.4%), and more held layers by 0.11 eV (9.7%), where the percentages are of those energies' mean size.", "method": "Plane-wave PAW DFT in our DFT code. rev-vdW-DF2 made the structures and vibrations, from starts that learned potentials proposed, and r²SCAN+rVV10, optB88-vdW and RPBE are single points on those structures. optB88-vdW is close kin to rev-vdW-DF2, so their agreement shows little, and RPBE has no dispersion, so it binds large fragments too weakly. A star marks what is adsorbed. Each fragment is alone in its cell on a clean face, where a film that grows is crowded and rough. Energies are electronic, with no zero-point energy unless they say so. The slab is Pt48Si48, with its lowest 48 atoms held, in a cell of 1.58 nm² by 25 Å, with a dipole correction. Its k-mesh is 2×2 shifted for structures and 2×2 shifted for energies, which are extrapolated from a Gaussian smearing of 0.2 eV. Each energy had a search for lower electronic states. rev-vdW-DF2's also tested for a magnet, and the other methods have spin only where it found one. Wavenumbers are with the slab held still, so by the reduced mass the stretch of a bond to one of its atoms is too low, by up to about half where that atom is much the lighter. Reactants and products are each at their lowest found, and apart, from runs that aren't among those timed here. Atoms count as bonded within 1.22 times the sum of their covalent radii plus 0.1 Å, and hollows of different stacking aren't told apart.", "search": "The learned potential PET-MAD began 18 scans and 40 guesses with the bonds half made, and refined the lowest, which it also tried at 24 other places. Another learned potential climbed from 32 copies of the lowest tops. DFT tried 2 of the lowest paths, and a lower one may exist. Moves between sites and conformers are taken to be faster than the step. One calculator jumped between all these structures, which is the likely cause of any warning on its trajectory's energy.", "known_errors": ["Against 15 barriers of small molecules on Ru, Rh, Ir and NiAl, derived from measurements (three are those of functionals that match molecular beams, one of them RPBE), the mean absolute error was 0.41 eV (46% of the mean size) in rev-vdW-DF2, 0.50 (55%) in r²SCAN+rVV10, 0.35 (39%) in optB88-vdW and 0.16 (18%) in RPBE. On average rev-vdW-DF2 put the 7 from the gas 0.56 eV (77%) too low, the 5 splittings on the surface 0.29 eV (31%) too low and the 3 recombinations 0.28 eV (22%) too high. In rev-vdW-DF2, 29 differences between them of over 0.2 eV (0.87 on average) were 58% off, and 86% had the right sign. So rev-vdW-DF2 missed our pass mark (0.2 eV and 25%, with differences under 50% off and 85% right in sign). RPBE met it. Trends between faces are barely tested. No measured case had a halogen, a precursor or a large ligand, or was on Mo or a silicide.", "A random 162 steps were searched again on PET-MAD alone, about three times as hard and from another seed. In rev-vdW-DF2 its top was over 0.1 eV lower (about 14% of a typical barrier) in 24, and that much higher in 11. Only 10 of the lower ones were converged saddles that lead to the products, and those were at most 0.5 eV lower.", "As a test of the program alone, VASP made r²SCAN+rVV10 single points on the same structures for 1099 steps of smaller fragments without spin. Its barriers differed from our DFT code's by a mean 0.004 eV (0.6% of their mean size), and by at most 0.03."], "outcome": "The top is a saddle that was converged on DFT's forces, with a negative curvature along its mode. DFT relaxations from its two sides gave the structures before and after it. Those could stop at 0.05 eV/Å, so either may be a shelf and no true minimum.", "top_above_the_reactants_eV": {"rev-vdW-DF2": 0.39, "r²SCAN+rVV10": 0.37, "optB88-vdW": 0.42, "RPBE": 0.7, "range": "0.33 eV, 70% of their mean size (0.05 eV without RPBE)"}, "reaction_energy_eV": {"rev-vdW-DF2": -0.62, "r²SCAN+rVV10": -0.81, "optB88-vdW": -0.57, "RPBE": -0.26, "range": "0.55 eV, 97% of their mean size (0.24 eV without RPBE)", "signs": "agree"}, "rates": {"about": "By transition-state theory, at kT/h over the highest in free energy of the top and the two sides, with no tunnelling, diffusion or count of equivalent paths. Where two fragments meet, a constant is per site, and is to be multiplied by both coverages. The adsorbate's atoms vibrate harmonically on a rigid slab, with imaginary modes and those under 50 cm⁻¹ raised to that, which understates the entropy of what is loosely bound.", "°C": [200, 300, 400], "forward": {"rev-vdW-DF2_zero_point_change_to_the_top_eV": -0.14, "rev-vdW-DF2_prefactor_over_the_top_at_300_°C_per_s": "3.9e+11", "log10_rate_constant_per_s": {"rev-vdW-DF2": [8.8, 9.3, 9.7], "r²SCAN+rVV10": [9.1, 9.5, 9.9], "optB88-vdW": [8.5, 9.1, 9.5], "RPBE": [5.5, 6.6, 7.4], "range": [3.6, 2.9, 2.5], "range_without_RPBE": [0.6, 0.4, 0.4]}}, "backward": {"rev-vdW-DF2_zero_point_change_to_the_top_eV": -0.06, "rev-vdW-DF2_prefactor_over_the_top_at_300_°C_per_s": "2.2e+13", "log10_rate_constant_per_s": {"rev-vdW-DF2": [3.1, 4.9, 6.2], "r²SCAN+rVV10": [1.4, 3.5, 5.0], "optB88-vdW": [3.3, 5.1, 6.4], "RPBE": [3.6, 5.4, 6.6], "range": [2.2, 1.9, 1.6], "range_without_RPBE": [1.9, 1.6, 1.4]}}}, "in_rev-vdW-DF2": {"apart": {"acac*": "O to 1 Si (×2)", "CH3C(O)CHC(CH2)O*": "C to 1 Si; O to 1 Si (×2)", "H*": "H to 1 Si"}, "along_the_path": {"before": {"eV_against_the_top_on_the_structures_mesh": -0.27, "parting_C1–H4_Å": 1.1, "bonded": "O to 1 Si (×2)"}, "top": {"eV_against_the_top_on_the_structures_mesh": 0.0, "parting_C1–H4_Å": 1.44, "bonded": "H to 1 Si; O to 1 Si (×2)"}, "after": {"eV_against_the_top_on_the_structures_mesh": -0.62, "parting_C1–H4_Å": 3.22, "bonded": "H to 1 Si; O to 1 Si (×2)"}}, "at_the_top": {"bonds_to_the_slab_Å": {"H4–Si(s)": [1.71], "O6–Si(s)": [1.7], "O14–Si(s)": [1.7]}, "own_bonds_Å": {"C1–C5": 1.4, "C5–O6": 1.38, "C5–C7": 1.43, "C7–C9": 1.38, "C9–C10": 1.49, "C9–O14": 1.36}, "bader_charge_e": -1.53, "bader_charges_e": {"C1": -0.05, "C5": 0.51, "O6": -1.33, "C7": -0.03, "C9": 0.56, "C10": 0.02, "O14": -1.34}, "work_function_eV": {"clean": 5.07, "with_it": 4.56}, "largest_move_of_a_slab_atom_Å": 0.13, "wavenumbers_cm-1": "957i 68 108 116 121 130 222 240 276 340 392 424 471 505 559 559 629 652 825 854 888 928 973 985 995 1071 1126 1206 1245 1319 1347 1373 1411 1429 1495 1501 2904 2980 3047 3050 3068 3145", "structure_Å": "C1 0.00 0.00 2.65; H2 1.06 -0.04 2.91; H3 -0.66 -0.55 3.32; H4 0.03 -0.96 1.58; C5 -0.45 1.19 2.07; O6 0.53 2.03 1.56; C7 -1.80 1.59 1.79; H8 -1.90 2.58 1.34; C9 -2.98 0.89 1.98; C10 -3.15 -0.45 2.61; H11 -4.21 -0.70 2.66; H12 -2.73 -0.48 3.63; H13 -2.64 -1.22 2.01; O14 -4.15 1.43 1.53; Si(s) -0.04 -1.44 -0.06; Si(s) 1.06 1.97 -0.05; Si(s) -4.76 1.58 -0.05"}}, "run_times": ["a search for a fragment's poses with the learned potential PET-MAD (110 atoms): 970 s on 16 vCPUs (AMD EPYC).", "a search for a step's saddles with the learned potential PET-MAD (110 atoms): 1,265 s on 16 vCPUs (AMD EPYC).", "rev-vdW-DF2 search for a saddle and its ends in our DFT code, with the learned potential PET-MAD choosing the steps (110 atoms): 1,436 s on 16 vCPUs (AMD EPYC).", "rev-vdW-DF2 relaxation of a slab in our DFT code (96 atoms): 43 s on 16 vCPUs (AMD EPYC).", "rev-vdW-DF2 single point on a slab in our DFT code, with a search for lower electronic states, 3 runs (96 to 110 atoms): 25 to 295 s each on 16 vCPUs (AMD EPYC).", "r²SCAN+rVV10 single point on a slab in our DFT code, with a search for lower electronic states, 2 runs (96 to 110 atoms): 137 to 199 s each on 16 vCPUs (AMD EPYC).", "optB88-vdW single point on a slab in our DFT code, with a search for lower electronic states, 2 runs (96 to 110 atoms): 42 to 43 s each on 16 vCPUs (AMD EPYC).", "RPBE single point on a slab in our DFT code, with a search for lower electronic states, 2 runs (96 to 110 atoms): 25 to 49 s each on 16 vCPUs (AMD EPYC).", "searches for saddles and their ends with a learned potential, and not DFT (110 atoms): 19 s on one shared H100.", "rev-vdW-DF2 force constants of an adsorbate by finite differences in our DFT code, 3 runs (110 atoms): 852 to 4,438 s each on 16 vCPUs (AMD EPYC, Intel Xeon)."]}